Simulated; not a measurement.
{"formula": "CrV6Sb3O24", "space_group": "R3", "property": "electric field gradients and quadrupole couplings", "method": {"name": "r²SCAN+U (U = 1 eV on Cr and 1 eV on V)", "program": "dft", "known_error": "In our tests on 74 crystals, none a known magnet or with a U, 83 quadrupole couplings lay typically 10% from the measured ones, but small ones can be far off, and in four salts with nearly degenerate d orbitals Fe's Mössbauer splittings were mostly 1.6 to 3 times too large."}, "notes": ["The gradients are for atoms at rest. Vzz is the tensor's principal value of largest size. A coupling is the size of eQVzz/h, for the isotope's tabulated quadrupole moment Q (Stone, IAEA, INDC(NDS)-0833, 2021). A site's number counts its element's sites in the structure's order.", "Spin–orbit coupling is left out, which can move the gradients at and beside Sb. In our tests it moved some heavy elements' by next to nothing, and Bi's in Bi₂Se₃ by over half.", "The gradients are those of the magnetic state, whose order, uneven filling of the orbitals or slight distortion can give a site a gradient or an asymmetry that the structure's symmetry forbids. Where it makes a site's atoms differ, the largest is given. An NQR line leaves out the hyperfine field of that order, which would split it.", "The remaining notes are on the crystal's structure and ground state.", "In our tests on oxides, the gap in r²SCAN with a U missed measured ones by 0.5 eV on average, and was about as often too wide as too narrow.", "r²SCAN+U can choose the wrong magnetic order, or give one to a crystal that really has none."], "caution": "The crystal's structure or ground state is in some doubt; see the notes after the results.", "values": {"sites": {"Cr": {"Vzz_1e21_V_per_m2": -0.21, "asymmetry": 0.0, "isotope": "53Cr", "quadrupole_coupling_size_MHz": 0.767, "highest_NQR_line_MHz": 0.383}, "V1": {"Vzz_1e21_V_per_m2": -1.52, "asymmetry": 0.12, "isotope": "51V", "quadrupole_coupling_size_MHz": 1.92, "highest_NQR_line_MHz": 0.41}, "V2": {"Vzz_1e21_V_per_m2": 2.13, "asymmetry": 0.68, "isotope": "51V", "quadrupole_coupling_size_MHz": 2.68, "highest_NQR_line_MHz": 0.546}, "Sb1": {"Vzz_1e21_V_per_m2": 0.51, "asymmetry": 0.0, "Vzz_axis": "along c", "isotope": "121Sb", "quadrupole_coupling_size_MHz": 6.72, "highest_NQR_line_MHz": 2.02}, "Sb2": {"Vzz_1e21_V_per_m2": 0.122, "asymmetry": 0.0, "Vzz_axis": "along c", "isotope": "121Sb", "quadrupole_coupling_size_MHz": 1.61, "highest_NQR_line_MHz": 0.482}, "Sb3": {"Vzz_1e21_V_per_m2": 0.197, "asymmetry": 0.0, "Vzz_axis": "along c", "isotope": "121Sb", "quadrupole_coupling_size_MHz": 2.59, "highest_NQR_line_MHz": 0.778}, "O1": {"Vzz_1e21_V_per_m2": 8.97, "asymmetry": 0.24, "isotope": "17O", "quadrupole_coupling_size_MHz": 5.55, "highest_NQR_line_MHz": 1.65}, "O2": {"Vzz_1e21_V_per_m2": 8.36, "asymmetry": 0.15, "isotope": "17O", "quadrupole_coupling_size_MHz": 5.17, "highest_NQR_line_MHz": 1.55}, "O3": {"Vzz_1e21_V_per_m2": 3.55, "asymmetry": 0.36, "isotope": "17O", "quadrupole_coupling_size_MHz": 2.2, "highest_NQR_line_MHz": 0.645}, "O4": {"Vzz_1e21_V_per_m2": 8.28, "asymmetry": 0.11, "isotope": "17O", "quadrupole_coupling_size_MHz": 5.13, "highest_NQR_line_MHz": 1.53}, "O5": {"Vzz_1e21_V_per_m2": 8.13, "asymmetry": 0.27, "isotope": "17O", "quadrupole_coupling_size_MHz": 5.03, "highest_NQR_line_MHz": 1.49}, "O6": {"Vzz_1e21_V_per_m2": 3.65, "asymmetry": 0.11, "isotope": "17O", "quadrupole_coupling_size_MHz": 2.26, "highest_NQR_line_MHz": 0.677}, "O7": {"Vzz_1e21_V_per_m2": 8.99, "asymmetry": 0.03, "isotope": "17O", "quadrupole_coupling_size_MHz": 5.57, "highest_NQR_line_MHz": 1.67}, "O8": {"Vzz_1e21_V_per_m2": 8.83, "asymmetry": 0.15, "isotope": "17O", "quadrupole_coupling_size_MHz": 5.46, "highest_NQR_line_MHz": 1.63}}}, "structure": {"cell": {"a": 8.875, "c": 23.284}, "sites": [["Cr", "3a", 0, 0, -0.0045], ["V", "9b", 0.002, 0.2825, 0.1036], ["V", "9b", 0.0074, 0.7197, 0.6029], ["Sb", "3a", 0, 0, 0.2091], ["Sb", "3a", 0, 0, 0.4985], ["Sb", "3a", 0, 0, 0.7133], ["O", "9b", 0.071, 0.8628, 0.2558], ["O", "9b", -0.0154, 0.1692, 0.7629], ["O", "9b", 0.01, 0.1842, 0.0445], ["O", "9b", 0.0792, 0.8711, 0.5476], ["O", "9b", 0.1971, 0.4617, 0.8265], ["O", "9b", 0.1546, 0.6611, 0.6123], ["O", "9b", 0.2073, 0.4588, 0.1169], ["O", "9b", 0.1553, 0.6724, 0.3318]], "relaxed_in": "r²SCAN+U (U = 1 eV on Cr and 1 eV on V)", "starting_structure": "a guess, made by putting other elements into another crystal's structure, and relaxing or resizing it with learned potentials"}, "ground_state": {"method": "r²SCAN+U", "program": "dft", "energy_above_hull_meV_per_atom": 0, "magnetic_order": "ferromagnetic", "kind_of_order_is_decided_in_this_method": false}, "notes_on_the_results": {"notes": ["By Löwdin's projections, Sb1's p orbital along the axis of Vzz holds 0.56 electrons, and the two across it 0.56 each on average; Sb2's p orbital along the axis of Vzz holds 0.56 electrons, and the two across it 0.57 each on average; Sb3's p orbital along the axis of Vzz holds 0.56 electrons, and the two across it 0.56 each on average. These counts move charge from anions to cations, so they compare only between sites with like neighbours, and to about 0.03 electron. In our tests an imbalance of under 0.2 electron followed the gradient poorly.", "The remaining notes are on the crystal's structure and ground state.", "The crystal's relaxation moved far from the starting structure.", "The magnetic order is undecided, since the lowest states are too close to rank with confidence. The spins lie 8.9 Å or more apart and hardly couple, so they would be paramagnetic at all but the lowest temperatures.", "The gap depends on the order: in r²SCAN+U and on the same k-points, another state, with opposed spins and no net moment, has a gap that is 0.06 eV wider."]}, "run_times": {"this_property": ["r²SCAN+U single point with electric field gradients (34 atoms, 108 k-points, spin-polarised): 74 s on 16 vCPUs (AMD EPYC).", "r²SCAN+U single point (34 atoms, 108 k-points, spin-polarised): 93 s on 16 vCPUs (AMD EPYC).", "Together these used 45 vCPU-minutes."]}}